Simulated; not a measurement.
{"formula": "Co2O3", "space_group": "R-3", "property": "refractive index and optical absorption", "method": {"name": "r²SCAN+U by independent particles, moved to HSE06's gap, without excitons, local fields, phonons or spin–orbit coupling", "program": "dft"}, "notes": ["The onsets share the error of HSE06's gap. In our tests on eight compounds of Cr, Fe, Co or Ni without moments, HSE06's gap was always wider than the measured one, by 0.5 to 2.3 eV, about as much as it lay above plain r²SCAN's.", "The remaining notes are on the crystal's structure and ground state.", "In a compound of low-spin Fe, Co or Ni without moments, the gap in r²SCAN+U can be too wide as well as too narrow."], "caution": "Some of these results are doubtful; see the notes after them.", "structure": {"cell": {"a": 4.818, "c": 13.514}, "sites": [["Co", "3a", 0, 0, 0], ["Co", "3b", 0, 0, 0.5], ["Co", "6c", 0, 0, 0.1816], ["O", "18f", 0.0226, 0.371, 0.7597]], "relaxed_in": "r²SCAN+U (U = 2.3 eV on Co)", "starting_structure": "a calculated one from the Open Quantum Materials Database"}, "values": {"refractive_index_at_long_wavelengths": 2.56, "electronic_permittivity": 6.54, "refractive_index_at_589_nm": 2.73, "refractive_index_at_589_nm_by_polarisation": {"across c": 2.73, "along c": 2.72}, "birefringence_at_long_wavelengths": 0.022, "birefringence_at_589_nm": 0.009, "abbe_number": 11, "onset_of_direct_absorption_at_1_per_μm_eV": 3.33, "onset_above_band_gap_eV": 0.25, "onset_of_direct_absorption_at_10_per_μm_eV": 3.46, "direct_absorption_at_589_nm_per_μm": 0, "efficiency_of_an_ideal_solar_cell_0.5_μm_thick_by_direct_absorption_percent": 1.9}, "ground_state": {"method": "r²SCAN+U", "program": "dft", "energy_above_hull_meV_per_atom": 114, "magnetic_order": "none"}, "notes_on_the_results": {"notes": ["The shift to HSE06's gap, of 1.30 eV, is probably set by d or f levels. It would then be false for the other transitions, and this spectrum far from the real one.", "Every transition is moved up by 1.30 eV, which makes the least direct gap 3.29 eV, as in HSE06. The band gap in HSE06 is 3.08 eV, and without phonons nothing is absorbed between the two.", "The transition across r²SCAN+U's least direct gap, at Γ, is forbidden or nearly so: its Kane energy 2|p|²/m is under 0.01 eV. The first transition at that point whose mean Kane energy is 1 eV or more lies 0.33 eV higher.", "The polarisations' onsets lie close together: their spread, from where one reaches 1 per μm to where all do, is 0.02 eV.", "Up to 10 eV, the mean ε₂, smoothed by 0.1 eV, has a peak of 10 at 5.0 eV.", "Sunlight (AM1.5G) offers 1.5 mA/cm² above the band gap of 3.08 eV, of which a film 500 nm thick on a mirror, with no reflection at its front, absorbs 0.8 by direct transitions. With only the radiative loss of a perfect absorber with that gap, a film's efficiency would be 1.9%.", "If this gap lies between the filled and the empty d levels of Co, HSE06 may overstate it, since in pyrite it sets such levels over 1 eV farther apart than GW does (Zhang and Jiang, 2021, Front. Chem. 9, 747972). The onsets would then be too high, and the index too low.", "The remaining notes are on the crystal's structure and ground state.", "Another structure of this formula, one built by analogy with a form of Fe₂O₃, in space group R-3c, lies 70 meV per atom below the crystal."], "on_the_method": {"known_error": "In our test on pyrite, in which so large a shift was set by d levels, this method put the edge of absorption over 1 eV too high."}}, "run_times": {"this_property": ["HSE06 single point with band energies (10 atoms, 100 k-points, bands at 4 k-points): 16 s on 16 vCPUs (Intel Xeon).", "r²SCAN+U single point with independent-particle optics (10 atoms, 432 k-points, 96 bands, k·p interpolation between the k-points): 60 s on 4 vCPUs (Intel Xeon).", "r²SCAN+U single point with independent-particle optics (10 atoms, 432 k-points, 1 k-point for the optics, 34 empty bands): 31 s on 4 vCPUs (Intel Xeon).", "Together these used 10 vCPU-minutes."]}}